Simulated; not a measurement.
{"formula": "Cu", "space_group": "Fm-3m", "property": "the elastic constants, and the bulk, shear and Young's moduli", "method": {"name": "small strains, starting from the crystal as relaxed in PBE", "program": "our DFT code", "run_in": "PBE", "as_run": ["Our DFT code strained the relaxed crystal, in PBE."], "in_general": "The cell is strained slightly along each independent direction, its atoms are relaxed, and the elastic constants are read from the stresses, in the ground state's own method and magnetic order. The moduli are Hill's means for a dense polycrystal at 0 K. They say how a perfect crystal gives at first, and nothing of when it yields or breaks. Our DFT code, VASP or ABINIT gives the forces and stresses, and our own scripts fit the constants to them. Outside our DFT code they also relax the atoms, and they correct VASP's stress for its cutoff."}, "notes": ["Our DFT code strained the relaxed crystal, in PBE."], "values": {"bulk_modulus_in_GPa": 141, "shear_modulus_in_GPa": 51, "Young's_modulus_in_GPa": 137}, "structure": {"cell": {"a": 3.629}, "sites": [["Cu", "4a", 0, 0, 0]], "relaxed_in": "PBE", "starting_structure": "a measured one from the Crystallography Open Database"}, "notes_on_the_results": {"notes": ["Elastic constants in GPa (atoms relaxed under strains of about 2%): C₁₁ = 177, C₁₂ = 124, C₄₄ = 79.1.", "A polycrystal, by Hill's mean: bulk modulus 141 GPa, shear modulus 51.3 GPa, Young's modulus 137 GPa, Poisson's ratio 0.34."]}, "run_times": {"this_calculation": ["Our DFT code, PBE relaxation in a fixed cell for the elastic constants, 2 runs (1 atom, 32×32×32 k-mesh, 1 step): 9 s each on 4 vCPUs (AMD EPYC)."]}}